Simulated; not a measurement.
{"formula": "Nd3Ni13B2", "space_group": "P6/mmm", "property": "altermagnetism and spin splitting", "method": {"name": "r²SCAN", "program": "our DFT code", "known_error": "Its classing of a given order agreed with a second analysis for all 137 antiferromagnets in our tests, so it is as sure as the calculated order and structure."}, "notes": ["The class leaves out the moments of the 4f electrons that are held in the core, and so holds only while those have no order of their own.", "The remaining notes are on the crystal's structure and ground state.", "Nd is calculated as trivalent, with its 4f electrons held in the core, so their moment and levels are left out. Its PAW file is pslibrary's, regenerated with an added f projector that was set by agreement with VASP."], "caution": "The crystal's structure or ground state is in some doubt; see the notes after the results.", "values": {"is_altermagnet_without_4f_moments": false, "largest_spin_moment_within_a_sphere_without_4f_moments_μB": 0.49}, "structure": {"cell": {"a": 4.995, "c": 10.829}, "sites": [["Nd", "1a", 0, 0, 0], ["Nd", "2e", 0, 0, 0.3276], ["Ni", "3g", 0.5, 0, 0.5], ["Ni", "4h", "1/3", "2/3", 0.3196], ["Ni", "6i", 0.5, 0, 0.1329], ["B", "2c", "1/3", "2/3", 0]], "relaxed_in": "r²SCAN", "starting_structure": "a measured one from the Crystallography Open Database"}, "ground_state": {"method": "r²SCAN", "program": "our DFT code", "energy_above_hull_meV_per_atom": 3, "magnetic_order_without_4f_moments": "antiferromagnetic", "kind_of_order_is_decided_in_this_method": false}, "notes_on_the_results": {"notes": ["In the calculated order, spins are parallel out to 6.61 Å, and opposed in all of the Ni2–Ni2 pairs at 6.92 Å and in none at 6.97 Å. An element's sites are numbered as they come in the structure. The real crystal's pattern can be another.", "It isn't an altermagnet, since a translation takes one spin's atoms to the other's, which makes the two spins' bands the same at every k-point. None of the orders that were searched is one.", "The remaining notes are on the crystal's structure and ground state.", "The magnetic order is undecided, since the lowest states are too close to rank with confidence. DFT often gives a metal weak moments, outside its 4f shells, that the real one lacks, so this one's may not be real. In the real crystal, ordered 4f spins can induce such weak moments, and set their order."]}}